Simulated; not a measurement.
{"formula": "MgGa2O4", "space_group": "Imma", "property": "point defect", "of": {"defect": "Al on Mg's site"}, "method": {"name": "r²SCAN supercell at one k-point, searched from several starting structures in PBEsol, corrected for its size, and set against HSE06's band edges", "program": "VASP 6.6.1, with our DFT code for the band edges and the permittivity, and pydefect 0.10.1 for the correction"}, "notes": ["Charges from +1 to −1 were calculated, in a supercell of 84 atoms whose images lie 10.1 Å apart. There, at one mean-value k-point, away from Γ, VASP relaxed ten defect structures with PBEsol, and then, with r²SCAN, the best at each charge that the defect held. A relaxation stops, often at its first step in the second functional, once it is predicted to gain under 4 meV more in the first or 8 meV in the second, and that gain is counted. One that runs out of steps may have up to 50 meV left. The size correction (after Kumagai and Oba) uses a static permittivity of 9.1 to 10.5 by axis.", "The remaining notes are on the crystal's structure and ground state.", "The gap in r²SCAN is typically 20 to 30% too narrow, by our tests."], "caution": "Some of these results are doubtful; see the notes after them.", "values": {"host_band_gap_eV": 4.55, "stable_charges": [1, 0], "transition_levels": [{"charges": "+1/0", "above_valence_band_eV": 4.51, "below_conduction_band_eV": 0.04, "kind": "shallow donor"}], "formation_energy_with_fermi_level_at_valence_band_top_eV": {"+1": -3.76, "0": 0.75}, "formation_energy_with_fermi_level_in_mid_gap_eV": -1.48, "growth_for_these_energies": {"favours_the_defect": "most", "chemical_potentials_from_elements_at_0_K_eV": {"Al": -3.35, "Mg": -2.91}, "in_equilibrium_with": ["solid Ga₂O₃ from the Materials Project", "solid GaO from our own calculations", "solid MgGaAlO₄ from OQMD"]}}, "structure": {"cell": {"a": 5.814, "b": 5.898, "c": 8.241}, "sites": [["Mg", "4c", 0.25, 0.25, 0.25], ["Ga", "4a", 0, 0, 0], ["Ga", "4e", 0, 0.25, 0.6347], ["O", "8h", 0, 0.009, 0.2375], ["O", "8i", 0.2359, 0.25, 0.0003]], "relaxed_in": "r²SCAN", "starting_structure": "a calculated one from the Materials Project"}, "ground_state": {"method": "r²SCAN", "program": "our DFT code", "energy_above_hull_meV_per_atom": 6, "magnetic_order": "none"}, "notes_on_the_results": {"notes": ["Aligned by the mean electrostatic potential, HSE06's valence-band top lies 0.83 eV below r²SCAN's, and its conduction-band bottom 0.28 eV above r²SCAN's, whose gap is 3.44 eV with the supercell's settings. Unless it is said below, a deep level stays put while those edges move, so its depth changes by that edge's shift.", "The level (+1/0) is shallow: no deeper state of its electron was found by a search that began in PBEsol, and a hydrogen-like model with a calculated band mass of 0.29 free-electron masses binds it by roughly 0.04 eV.", "At a charge of +1, it has 6 O at 1.92 to 1.95 Å, where Mg had 6 O at 2.04 Å.", "At a charge of −1 the extra electrons spread widely from each of the search's usual starting structures that settled in PBEsol, whose conduction band lies too low. So four distorted starting structures were relaxed again at a k-point where that band lies 0.75 eV higher. None gave a settled structure with those electrons localised in the gap. A DX centre isn't ruled out.", "O₂ is taken as no richer than at 1000 K and 1 bar, and all else is at 0 K. With the Fermi level less than 3.76 eV above the valence-band top its energy is below zero, so it would form until it had pushed the Fermi level back.", "Only the nearest neighbours are listed, so longer bonds may be left out. HSE06 often makes so wide a gap too narrow, by a few tenths of an eV or, in the widest, by over 2 eV, so levels may lie further from one edge or both than is given, and one just inside the true gap may be missed. The edges' error also passes into the formation energies of charged states, and of those with a shallow or localised carrier.", "The remaining notes are on the crystal's structure and ground state.", "The crystal lies 6 meV per atom above another structure of this formula, one from OQMD in space group P4_122."], "on_the_method": {"known_error": "Twenty donors' levels were 0.15 eV from measured ones on average, but the seven deeper than 0.1 eV were 0.4 off and the worst 1.4; formation energies were 0.5 eV off for Schottky and Frenkel pairs, nearly all in halides, and a like calculation of neutral oxygen vacancies was 0.8 eV off."}}, "run_times": {"this_property": ["Our DFT code, r²SCAN single point (14 atoms, 4×4×4 k-mesh): 5 s on 4 vCPUs (Intel Xeon 6975P-C).", "Our DFT code, HSE06 single point with band energies (14 atoms, 48 k-points, bands at 1 k-point): 23 s on 16 vCPUs (AMD EPYC).", "Our DFT code, r²SCAN single point with band energies (14 atoms, 5×5×5 k-mesh, bands at 4 k-points): 8 s on 4 vCPUs (AMD EPYC).", "Our DFT code, r²SCAN DFPT Γ-point phonons, permittivity and Born charges with their ground state (14 atoms, 4×4×4 k-mesh, further k-points of its own for the field's response): 25 s on 16 vCPUs (AMD EPYC).", "pydefect, finite-size charge corrections, 11 runs: 2 to 3 s each on 4 vCPUs (AMD EPYC), summing to 24 s.", "Its runs, timed or not, include those on the perfect crystal, and any on an element, but not those behind its hull of competing phases."]}}